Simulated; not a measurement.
{"series": "On fluorinated α-Al₂O₃(0001), with 10.2 F per nm², a reagent hands one Cl to one Al atom, and leaves with one of the surface's halogen atoms", "what_changes": "the reagent", "about": "These values are gathered from the members' own records, and the series may have further members that aren't given here. A pair of members is compared in the methods that have both. The methods disagree on it if two put it in opposite orders, each by more than any stated margin, and it's otherwise too close to tell if one is within that margin. Signs are counted likewise. A percentage is null where the mean size is within the margin. Agreement between methods doesn't show that they're right.", "quantities": [{"quantity": "the barrier from the lowest earlier minimum on the surface to the saddle, in eV", "methods_and_checks": ["A model of a step in thermal atomic layer etching. Materials and reagents are varied systematically, so this pair needn't be a known or workable etch. A star marks what is bound to the surface. Each gas is the one written molecule, though some would condense or form dimers, as those of Al and Ga do strongly. Plane-wave PAW DFT on slabs in the DFT code, with no zero-point terms. A learned potential proposed the structures, r²SCAN+rVV10 converged them, and any other method is a single point on those. This sort missed our check against the temperatures at which chlorosilanes begin to exchange Cl for F on fluoride powders, which tests only an order. Over 14 cases, the path's highest point over the free reagent in r²SCAN+rVV10 put 16 of 22 like pairs (73%) in the measured order, where the mark was 75% and chance gives 50%. No other reagent or sort of surface was tested. Si(CH₃)₄, which doesn't react, lay above SiCl₄ on 5 of the 5 fluorides that have both values, where the mark was 5 of 6. No single step's measured barrier was found. RPBE has no dispersion term, so can put a state that dispersion binds, as it does a large adsorbed molecule, far too high. The methods' agreement is therefore also counted without it. A search with twice the effort and another seed led DFT to a highest saddle or a product over 0.1 eV lower in 8 of 28 repeated cases (by up to 1.19 eV), and to another sort of outcome in 3. On bare oxides alone, it found a lower one in 4 of 7. "], "members": [{"member": "AlCl(CH₃)₂", "note": "F* + AlCl(CH₃)₂ → Cl* + AlF(CH₃)₂. Al goes to a terminal F of the same Al atom. The Al–F bond is already made at the path's start, and its forming may have a barrier. In r²SCAN+rVV10 this path's own products lie 1.6 eV above the saddle. It's on the prepared surface, which can rebuild to a lower form. Its own record lists a doubt.", "r²SCAN+rVV10": 0.12, "HSE06-D3(BJ)": 0.15, "rev-vdW-DF2": 0.14, "RPBE": 0.22, "ωB97M-V": 0.09}, {"member": "AlCl₂(CH₃)", "note": "F* + AlCl₂(CH₃) → Cl* + AlFCl(CH₃). Al goes to a terminal F of the same Al atom. The Al–F bond is already made at the path's start, and its forming may have a barrier. In r²SCAN+rVV10 this path's own products lie 1.5 eV above the saddle. It's on the prepared surface, which can rebuild to a lower form. Its own record lists a doubt.", "r²SCAN+rVV10": 0.17, "HSE06-D3(BJ)": 0.21, "rev-vdW-DF2": 0.2, "RPBE": 0.31, "ωB97M-V": 0.14}, {"member": "AlCl₃", "note": "F* + AlCl₃ → Cl* + AlFCl₂. Al goes to a terminal F of the same Al atom. The Al–F bond is already made at the path's start, and its forming may have a barrier. In r²SCAN+rVV10 this path's own products lie 1.3 eV above the saddle. It's on the prepared surface, which can rebuild to a lower form. Its own record lists a doubt.", "r²SCAN+rVV10": 0.25, "HSE06-D3(BJ)": 0.3, "rev-vdW-DF2": 0.28, "RPBE": 0.42, "ωB97M-V": 0.22}, {"member": "BCl₃", "note": "F* + BCl₃ → Cl* + BFCl₂. B goes to a terminal F of the same Al atom. The B–F bond forms before the path's start. Any barrier on the way into that adduct is unknown. It's on the prepared surface, which can rebuild to a lower form. Its own record lists a doubt.", "r²SCAN+rVV10": 0.07, "HSE06-D3(BJ)": 0.08, "rev-vdW-DF2": 0.06, "RPBE": 0.05, "ωB97M-V": 0.07}, {"member": "CCl₄", "note": "F* + CCl₄ → Cl* + CFCl₃. C goes to a terminal F of the same Al atom. On its way CCl₃ is held as a cation, with a Bader charge of +0.9. It's on the prepared surface, which can rebuild to a lower form. Its own record lists a doubt.", "r²SCAN+rVV10": 0.37, "HSE06-D3(BJ)": 0.51, "rev-vdW-DF2": 0.42, "RPBE": 0.67, "ωB97M-V": 0.64}, {"member": "GaCl₃", "note": "F* + GaCl₃ → Cl* + GaFCl₂. Ga goes to a terminal F of the same Al atom. The Ga–F bond is already made at the path's start, and its forming may have a barrier. In r²SCAN+rVV10 this path's own products lie 1.5 eV above the saddle. It's on the prepared surface, which can rebuild to a lower form. Its own record lists a doubt.", "r²SCAN+rVV10": 0.26, "HSE06-D3(BJ)": 0.3, "rev-vdW-DF2": 0.3, "RPBE": 0.42, "ωB97M-V": 0.23}, {"member": "GeCl₄", "note": "F* + GeCl₄ → Cl* + GeFCl₃. Ge goes to a terminal F of the same Al atom. In r²SCAN+rVV10 this path's own products lie 0.3 eV above the saddle. It's on the prepared surface, which can rebuild to a lower form. Its own record lists a doubt.", "r²SCAN+rVV10": 0.43, "HSE06-D3(BJ)": 0.45, "rev-vdW-DF2": 0.4, "RPBE": 0.44, "ωB97M-V": 0.48}, {"member": "HCl", "note": "F* + HCl → Cl* + HF. H goes to a terminal F of the same Al atom. It's on the prepared surface, which can rebuild to a lower form. The path rises with no saddle."}, {"member": "NbCl₅", "note": "F* + NbCl₅ → Cl* + NbFCl₄. Nb goes to a terminal F of the same Al atom. It's on the prepared surface, which can rebuild to a lower form. No saddle was found on its path, and the barrier is unknown."}, {"member": "SiCl(CH₃)₃", "note": "F* + SiCl(CH₃)₃ → Cl* + SiF(CH₃)₃. Si goes to a terminal F of the same Al atom. In r²SCAN+rVV10 this path's own products lie 0.2 eV above the saddle. It's on the prepared surface, which can rebuild to a lower form. Its own record lists a doubt.", "r²SCAN+rVV10": 0.49, "HSE06-D3(BJ)": 0.51, "rev-vdW-DF2": 0.46, "RPBE": 0.47, "ωB97M-V": 0.47}, {"member": "SiCl₂(CH₃)₂", "note": "F* + SiCl₂(CH₃)₂ → Cl* + SiFCl(CH₃)₂. Si goes to a terminal F of the same Al atom. It's on the prepared surface, which can rebuild to a lower form. Its own record lists a doubt.", "r²SCAN+rVV10": 0.41, "HSE06-D3(BJ)": 0.44, "rev-vdW-DF2": 0.41, "RPBE": 0.54, "ωB97M-V": 0.41}, {"member": "SiCl₃(CH₃)", "note": "F* + SiCl₃(CH₃) → Cl* + SiFCl₂(CH₃). Si goes to a terminal F of the same Al atom. It's on the prepared surface, which can rebuild to a lower form. Its own record lists a doubt. It counts from the gas bound at another site.", "r²SCAN+rVV10": 0.59, "HSE06-D3(BJ)": 0.57, "rev-vdW-DF2": 0.53, "RPBE": 0.53, "ωB97M-V": 0.6}, {"member": "SiCl₄", "note": "F* + SiCl₄ → Cl* + SiFCl₃. Si goes to a terminal F of the same Al atom. It's on the prepared surface, which can rebuild to a lower form. Its own record lists a doubt.", "r²SCAN+rVV10": 0.49, "HSE06-D3(BJ)": 0.49, "rev-vdW-DF2": 0.47, "RPBE": 0.69, "ωB97M-V": 0.51}, {"member": "SiHCl(CH₃)₂", "note": "F* + SiHCl(CH₃)₂ → Cl* + SiHF(CH₃)₂. Si goes to a terminal F of the same Al atom. It's on the prepared surface, which can rebuild to a lower form. Its own record lists a doubt.", "r²SCAN+rVV10": 0.49, "HSE06-D3(BJ)": 0.48, "rev-vdW-DF2": 0.46, "RPBE": 0.5, "ωB97M-V": 0.48}, {"member": "SnCl₄", "note": "F* + SnCl₄ → Cl* + SnFCl₃. Sn goes to a terminal F of the same Al atom. The Sn–F bond is already made at the path's start, and its forming may have a barrier. It's on the prepared surface, which can rebuild to a lower form. A path with no barrier was found."}, {"member": "TiCl₄", "note": "F* + TiCl₄ → Cl* + TiFCl₃. Ti goes to a terminal F of the same Al atom. The Ti–F bond is already made at the path's start, and its forming may have a barrier. In r²SCAN+rVV10 this path's own products lie 0.8 eV above the saddle. It's on the prepared surface, which can rebuild to a lower form. Its own record lists a doubt.", "r²SCAN+rVV10": 0.07, "HSE06-D3(BJ)": 0.07, "rev-vdW-DF2": 0.07, "RPBE": 0.06, "ωB97M-V": 0.02}], "agreement": {"margin": 0.03, "all methods but RPBE": {"on_each_member's_sign": {"agree": 12, "disagree": 0, "too_close_to_tell": 1}, "on_each_pair's_order": {"agree": 62, "disagree": 6, "too_close_to_tell": 10}}, "all methods": {"on_each_member's_sign": {"agree": 12, "disagree": 0, "too_close_to_tell": 1}, "on_each_pair's_order": {"agree": 55, "disagree": 10, "too_close_to_tell": 13}}, "HSE06-D3(BJ) against r²SCAN+rVV10": {"on_each_member's_sign": {"agree": 13, "disagree": 0}, "on_each_pair's_order": {"agree": 66, "disagree": 2, "too_close_to_tell": 10}, "mean_difference": 0.0269, "mean_absolute_difference_as_percent_of_the_mean_size": 9.7, "mean_absolute_difference_in_changes_between_members_as_percent_of_their_mean_size": 19.5}, "rev-vdW-DF2 against r²SCAN+rVV10": {"on_each_member's_sign": {"agree": 13, "disagree": 0}, "on_each_pair's_order": {"agree": 70, "disagree": 0, "too_close_to_tell": 8}, "mean_difference": -0.000769, "mean_absolute_difference_as_percent_of_the_mean_size": 8.3, "mean_absolute_difference_in_changes_between_members_as_percent_of_their_mean_size": 18.6}, "ωB97M-V against r²SCAN+rVV10": {"on_each_member's_sign": {"agree": 12, "disagree": 0, "too_close_to_tell": 1}, "on_each_pair's_order": {"agree": 62, "disagree": 6, "too_close_to_tell": 10}, "mean_difference": 0.0115, "mean_absolute_difference_as_percent_of_the_mean_size": 13.1, "mean_absolute_difference_in_changes_between_members_as_percent_of_their_mean_size": 33.3}, "RPBE against r²SCAN+rVV10": {"on_each_member's_sign": {"agree": 13, "disagree": 0}, "on_each_pair's_order": {"agree": 58, "disagree": 8, "too_close_to_tell": 12}, "mean_difference": 0.0854, "mean_absolute_difference_as_percent_of_the_mean_size": 31.6, "mean_absolute_difference_in_changes_between_members_as_percent_of_their_mean_size": 60.1}}}, {"quantity": "the largest rise on the whole way from the reactants to the products, any desorption included, in eV", "methods_and_checks": ["A model of a step in thermal atomic layer etching. Materials and reagents are varied systematically, so this pair needn't be a known or workable etch. A star marks what is bound to the surface. Each gas is the one written molecule, though some would condense or form dimers, as those of Al and Ga do strongly. Plane-wave PAW DFT on slabs in the DFT code, with no zero-point terms. A learned potential proposed the structures, r²SCAN+rVV10 converged them, and any other method is a single point on those. This sort missed our check against the temperatures at which chlorosilanes begin to exchange Cl for F on fluoride powders, which tests only an order. Over 14 cases, the path's highest point over the free reagent in r²SCAN+rVV10 put 16 of 22 like pairs (73%) in the measured order, where the mark was 75% and chance gives 50%. No other reagent or sort of surface was tested. Si(CH₃)₄, which doesn't react, lay above SiCl₄ on 5 of the 5 fluorides that have both values, where the mark was 5 of 6. No single step's measured barrier was found. RPBE has no dispersion term, so can put a state that dispersion binds, as it does a large adsorbed molecule, far too high. The methods' agreement is therefore also counted without it. A search with twice the effort and another seed led DFT to a highest saddle or a product over 0.1 eV lower in 8 of 28 repeated cases (by up to 1.19 eV), and to another sort of outcome in 3. On bare oxides alone, it found a lower one in 4 of 7. "], "members": [{"member": "AlCl(CH₃)₂", "note": "F* + AlCl(CH₃)₂ → Cl* + AlF(CH₃)₂. Al goes to a terminal F of the same Al atom. The Al–F bond is already made at the path's start, and its forming may have a barrier. In r²SCAN+rVV10 this path's own products lie 1.6 eV above the saddle. It's on the prepared surface, which can rebuild to a lower form. Its own record lists a doubt.", "r²SCAN+rVV10": 2.02, "HSE06-D3(BJ)": 1.94, "rev-vdW-DF2": 1.68, "RPBE": 0.82, "ωB97M-V": 1.97}, {"member": "AlCl₂(CH₃)", "note": "F* + AlCl₂(CH₃) → Cl* + AlFCl(CH₃). Al goes to a terminal F of the same Al atom. The Al–F bond is already made at the path's start, and its forming may have a barrier. In r²SCAN+rVV10 this path's own products lie 1.5 eV above the saddle. It's on the prepared surface, which can rebuild to a lower form. Its own record lists a doubt.", "r²SCAN+rVV10": 1.94, "HSE06-D3(BJ)": 1.86, "rev-vdW-DF2": 1.58, "RPBE": 0.71, "ωB97M-V": 1.88}, {"member": "AlCl₃", "note": "F* + AlCl₃ → Cl* + AlFCl₂. Al goes to a terminal F of the same Al atom. The Al–F bond is already made at the path's start, and its forming may have a barrier. In r²SCAN+rVV10 this path's own products lie 1.3 eV above the saddle. It's on the prepared surface, which can rebuild to a lower form. Its own record lists a doubt.", "r²SCAN+rVV10": 1.87, "HSE06-D3(BJ)": 1.81, "rev-vdW-DF2": 1.51, "RPBE": 0.65, "ωB97M-V": 1.82}, {"member": "BCl₃", "note": "F* + BCl₃ → Cl* + BFCl₂. B goes to a terminal F of the same Al atom. The B–F bond forms before the path's start. Any barrier on the way into that adduct is unknown. It's on the prepared surface, which can rebuild to a lower form. In r²SCAN+rVV10 it is the leaving molecule's desorption (with any later settling of the surface), after the exchange, from the most strongly bound state that a separate search found, into which no path was calculated. Along the path alone it's 0.36 eV. Its own record lists a doubt.", "r²SCAN+rVV10": 0.52, "HSE06-D3(BJ)": 0.42, "rev-vdW-DF2": 0.34, "RPBE": 0.53, "ωB97M-V": 0.51}, {"member": "CCl₄", "note": "F* + CCl₄ → Cl* + CFCl₃. C goes to a terminal F of the same Al atom. On its way CCl₃ is held as a cation, with a Bader charge of +0.9. It's on the prepared surface, which can rebuild to a lower form. Its own record lists a doubt.", "r²SCAN+rVV10": 0.37, "HSE06-D3(BJ)": 0.51, "rev-vdW-DF2": 0.42, "RPBE": 1.08, "ωB97M-V": 0.64}, {"member": "GaCl₃", "note": "F* + GaCl₃ → Cl* + GaFCl₂. Ga goes to a terminal F of the same Al atom. The Ga–F bond is already made at the path's start, and its forming may have a barrier. In r²SCAN+rVV10 this path's own products lie 1.5 eV above the saddle. It's on the prepared surface, which can rebuild to a lower form. Its own record lists a doubt.", "r²SCAN+rVV10": 1.74, "HSE06-D3(BJ)": 1.67, "rev-vdW-DF2": 1.45, "RPBE": 0.72, "ωB97M-V": 1.71}, {"member": "GeCl₄", "note": "F* + GeCl₄ → Cl* + GeFCl₃. Ge goes to a terminal F of the same Al atom. In r²SCAN+rVV10 this path's own products lie 0.3 eV above the saddle. It's on the prepared surface, which can rebuild to a lower form. In r²SCAN+rVV10 it is the leaving molecule's desorption (with any later settling of the surface), after the exchange, from the most strongly bound state that a separate search found, into which no path was calculated. Along the path alone it's 0.74 eV. Its own record lists a doubt.", "r²SCAN+rVV10": 0.94, "HSE06-D3(BJ)": 0.9, "rev-vdW-DF2": 0.73, "RPBE": 0.99, "ωB97M-V": 0.94}, {"member": "HCl", "note": "F* + HCl → Cl* + HF. H goes to a terminal F of the same Al atom. It's on the prepared surface, which can rebuild to a lower form. In r²SCAN+rVV10 it is the leaving molecule's desorption (with any later settling of the surface), after the exchange, from the most strongly bound state that a separate search found, into which no path was calculated. Along the path alone it's 0.65 eV. No saddle was found on its path. Its own record lists a doubt.", "r²SCAN+rVV10": 0.9, "HSE06-D3(BJ)": 0.72, "rev-vdW-DF2": 0.7, "RPBE": 0.46, "ωB97M-V": 0.79}, {"member": "NbCl₅", "note": "F* + NbCl₅ → Cl* + NbFCl₄. Nb goes to a terminal F of the same Al atom. It's on the prepared surface, which can rebuild to a lower form. No saddle was found on its path, and the barrier is unknown."}, {"member": "SiCl(CH₃)₃", "note": "F* + SiCl(CH₃)₃ → Cl* + SiF(CH₃)₃. Si goes to a terminal F of the same Al atom. In r²SCAN+rVV10 this path's own products lie 0.2 eV above the saddle. It's on the prepared surface, which can rebuild to a lower form. In r²SCAN+rVV10 it is the leaving molecule's desorption (with any later settling of the surface), after the exchange, from the most strongly bound state that a separate search found, into which no path was calculated. Along the path alone it's 0.90 eV. Its own record lists a doubt.", "r²SCAN+rVV10": 1.2, "HSE06-D3(BJ)": 1.16, "rev-vdW-DF2": 1.0, "RPBE": 0.64, "ωB97M-V": 1.21}, {"member": "SiCl₂(CH₃)₂", "note": "F* + SiCl₂(CH₃)₂ → Cl* + SiFCl(CH₃)₂. Si goes to a terminal F of the same Al atom. It's on the prepared surface, which can rebuild to a lower form. In r²SCAN+rVV10 it is the leaving molecule's desorption (with any later settling of the surface), after the exchange, from the most strongly bound state that a separate search found, into which no path was calculated. Along the path alone it's 0.72 eV. Its own record lists a doubt.", "r²SCAN+rVV10": 0.97, "HSE06-D3(BJ)": 0.94, "rev-vdW-DF2": 0.79, "RPBE": 0.76, "ωB97M-V": 0.98}, {"member": "SiCl₃(CH₃)", "note": "F* + SiCl₃(CH₃) → Cl* + SiFCl₂(CH₃). Si goes to a terminal F of the same Al atom. It's on the prepared surface, which can rebuild to a lower form. In r²SCAN+rVV10 it is the leaving molecule's desorption (with any later settling of the surface), after the exchange, from the most strongly bound state that a separate search found, into which no path was calculated. Along the path alone it's 0.59 eV. Its own record lists a doubt.", "r²SCAN+rVV10": 0.76, "HSE06-D3(BJ)": 0.73, "rev-vdW-DF2": 0.58, "RPBE": 1.0, "ωB97M-V": 0.77}, {"member": "SiCl₄", "note": "F* + SiCl₄ → Cl* + SiFCl₃. Si goes to a terminal F of the same Al atom. It's on the prepared surface, which can rebuild to a lower form. Its own record lists a doubt.", "r²SCAN+rVV10": 0.53, "HSE06-D3(BJ)": 0.54, "rev-vdW-DF2": 0.47, "RPBE": 1.15, "ωB97M-V": 0.54}, {"member": "SiHCl(CH₃)₂", "note": "F* + SiHCl(CH₃)₂ → Cl* + SiHF(CH₃)₂. Si goes to a terminal F of the same Al atom. It's on the prepared surface, which can rebuild to a lower form. In r²SCAN+rVV10 it is the leaving molecule's desorption (with any later settling of the surface), after the exchange, from the most strongly bound state that a separate search found, into which no path was calculated. Along the path alone it's 0.65 eV. Its own record lists a doubt.", "r²SCAN+rVV10": 1.12, "HSE06-D3(BJ)": 1.07, "rev-vdW-DF2": 0.93, "RPBE": 0.64, "ωB97M-V": 1.13}, {"member": "SnCl₄", "note": "F* + SnCl₄ → Cl* + SnFCl₃. Sn goes to a terminal F of the same Al atom. The Sn–F bond is already made at the path's start, and its forming may have a barrier. It's on the prepared surface, which can rebuild to a lower form. A path with no barrier was found. The rise from the adsorbed complex is unknown."}, {"member": "TiCl₄", "note": "F* + TiCl₄ → Cl* + TiFCl₃. Ti goes to a terminal F of the same Al atom. The Ti–F bond is already made at the path's start, and its forming may have a barrier. In r²SCAN+rVV10 this path's own products lie 0.8 eV above the saddle. It's on the prepared surface, which can rebuild to a lower form. In r²SCAN+rVV10 it is the leaving molecule's desorption (with any later settling of the surface), after the exchange, from the most strongly bound state that a separate search found, into which no path was calculated. Along the path alone it's 1.01 eV. Its own record lists a doubt.", "r²SCAN+rVV10": 1.15, "HSE06-D3(BJ)": 1.14, "rev-vdW-DF2": 0.89, "RPBE": 0.33, "ωB97M-V": 1.07}], "agreement": {"margin": 0.03, "all methods but RPBE": {"on_each_member's_sign": {"agree": 14, "disagree": 0}, "on_each_pair's_order": {"agree": 83, "disagree": 3, "too_close_to_tell": 5}}, "all methods": {"on_each_member's_sign": {"agree": 14, "disagree": 0}, "on_each_pair's_order": {"agree": 31, "disagree": 52, "too_close_to_tell": 8}}, "HSE06-D3(BJ) against r²SCAN+rVV10": {"on_each_member's_sign": {"agree": 14, "disagree": 0}, "on_each_pair's_order": {"agree": 84, "disagree": 1, "too_close_to_tell": 6}, "mean_difference": -0.0443, "mean_absolute_difference_as_percent_of_the_mean_size": 5.7, "mean_absolute_difference_in_changes_between_members_as_percent_of_their_mean_size": 11.4}, "rev-vdW-DF2 against r²SCAN+rVV10": {"on_each_member's_sign": {"agree": 14, "disagree": 0}, "on_each_pair's_order": {"agree": 86, "disagree": 1, "too_close_to_tell": 4}, "mean_difference": -0.211, "mean_absolute_difference_as_percent_of_the_mean_size": 19.1, "mean_absolute_difference_in_changes_between_members_as_percent_of_their_mean_size": 19.4}, "ωB97M-V against r²SCAN+rVV10": {"on_each_member's_sign": {"agree": 14, "disagree": 0}, "on_each_pair's_order": {"agree": 85, "disagree": 2, "too_close_to_tell": 4}, "mean_difference": -0.005, "mean_absolute_difference_as_percent_of_the_mean_size": 4.4, "mean_absolute_difference_in_changes_between_members_as_percent_of_their_mean_size": 12.7}, "RPBE against r²SCAN+rVV10": {"on_each_member's_sign": {"agree": 14, "disagree": 0}, "on_each_pair's_order": {"agree": 34, "disagree": 49, "too_close_to_tell": 8}, "mean_difference": -0.396, "mean_absolute_difference_as_percent_of_the_mean_size": 55.0, "mean_absolute_difference_in_changes_between_members_as_percent_of_their_mean_size": 122.1}}}, {"quantity": "the saddle's energy from the gas, in eV", "methods_and_checks": ["A model of a step in thermal atomic layer etching. Materials and reagents are varied systematically, so this pair needn't be a known or workable etch. A star marks what is bound to the surface. Each gas is the one written molecule, though some would condense or form dimers, as those of Al and Ga do strongly. Plane-wave PAW DFT on slabs in the DFT code, with no zero-point terms. A learned potential proposed the structures, r²SCAN+rVV10 converged them, and any other method is a single point on those. This sort missed our check against the temperatures at which chlorosilanes begin to exchange Cl for F on fluoride powders, which tests only an order. Over 14 cases, the path's highest point over the free reagent in r²SCAN+rVV10 put 16 of 22 like pairs (73%) in the measured order, where the mark was 75% and chance gives 50%. No other reagent or sort of surface was tested. Si(CH₃)₄, which doesn't react, lay above SiCl₄ on 5 of the 5 fluorides that have both values, where the mark was 5 of 6. No single step's measured barrier was found. RPBE has no dispersion term, so can put a state that dispersion binds, as it does a large adsorbed molecule, far too high. The methods' agreement is therefore also counted without it. A search with twice the effort and another seed led DFT to a highest saddle or a product over 0.1 eV lower in 8 of 28 repeated cases (by up to 1.19 eV), and to another sort of outcome in 3. On bare oxides alone, it found a lower one in 4 of 7. "], "members": [{"member": "AlCl(CH₃)₂", "note": "F* + AlCl(CH₃)₂ → Cl* + AlF(CH₃)₂. Al goes to a terminal F of the same Al atom. The Al–F bond is already made at the path's start, and its forming may have a barrier. In r²SCAN+rVV10 this path's own products lie 1.6 eV above the saddle. It's on the prepared surface, which can rebuild to a lower form. Its own record lists a doubt.", "r²SCAN+rVV10": -1.65, "HSE06-D3(BJ)": -1.63, "rev-vdW-DF2": -1.41, "RPBE": -0.54, "ωB97M-V": -1.66}, {"member": "AlCl₂(CH₃)", "note": "F* + AlCl₂(CH₃) → Cl* + AlFCl(CH₃). Al goes to a terminal F of the same Al atom. The Al–F bond is already made at the path's start, and its forming may have a barrier. In r²SCAN+rVV10 this path's own products lie 1.5 eV above the saddle. It's on the prepared surface, which can rebuild to a lower form. Its own record lists a doubt.", "r²SCAN+rVV10": -1.5, "HSE06-D3(BJ)": -1.48, "rev-vdW-DF2": -1.24, "RPBE": -0.35, "ωB97M-V": -1.51}, {"member": "AlCl₃", "note": "F* + AlCl₃ → Cl* + AlFCl₂. Al goes to a terminal F of the same Al atom. The Al–F bond is already made at the path's start, and its forming may have a barrier. In r²SCAN+rVV10 this path's own products lie 1.3 eV above the saddle. It's on the prepared surface, which can rebuild to a lower form. Its own record lists a doubt.", "r²SCAN+rVV10": -1.34, "HSE06-D3(BJ)": -1.32, "rev-vdW-DF2": -1.07, "RPBE": -0.16, "ωB97M-V": -1.34}, {"member": "BCl₃", "note": "F* + BCl₃ → Cl* + BFCl₂. B goes to a terminal F of the same Al atom. The B–F bond forms before the path's start. Any barrier on the way into that adduct is unknown. It's on the prepared surface, which can rebuild to a lower form. Its own record lists a doubt.", "r²SCAN+rVV10": -0.43, "HSE06-D3(BJ)": -0.43, "rev-vdW-DF2": -0.26, "RPBE": 0.53, "ωB97M-V": -0.45}, {"member": "CCl₄", "note": "F* + CCl₄ → Cl* + CFCl₃. C goes to a terminal F of the same Al atom. On its way CCl₃ is held as a cation, with a Bader charge of +0.9. It's on the prepared surface, which can rebuild to a lower form. Its own record lists a doubt.", "r²SCAN+rVV10": -0.06, "HSE06-D3(BJ)": 0.11, "rev-vdW-DF2": 0.14, "RPBE": 1.08, "ωB97M-V": 0.21}, {"member": "GaCl₃", "note": "F* + GaCl₃ → Cl* + GaFCl₂. Ga goes to a terminal F of the same Al atom. The Ga–F bond is already made at the path's start, and its forming may have a barrier. In r²SCAN+rVV10 this path's own products lie 1.5 eV above the saddle. It's on the prepared surface, which can rebuild to a lower form. Its own record lists a doubt.", "r²SCAN+rVV10": -0.9, "HSE06-D3(BJ)": -0.86, "rev-vdW-DF2": -0.6, "RPBE": 0.28, "ωB97M-V": -0.89}, {"member": "GeCl₄", "note": "F* + GeCl₄ → Cl* + GeFCl₃. Ge goes to a terminal F of the same Al atom. In r²SCAN+rVV10 this path's own products lie 0.3 eV above the saddle. It's on the prepared surface, which can rebuild to a lower form. Its own record lists a doubt.", "r²SCAN+rVV10": -0.04, "HSE06-D3(BJ)": -0.03, "rev-vdW-DF2": 0.1, "RPBE": 0.99, "ωB97M-V": 0.01}, {"member": "HCl", "note": "F* + HCl → Cl* + HF. H goes to a terminal F of the same Al atom. It's on the prepared surface, which can rebuild to a lower form. The path rises with no saddle."}, {"member": "NbCl₅", "note": "F* + NbCl₅ → Cl* + NbFCl₄. Nb goes to a terminal F of the same Al atom. It's on the prepared surface, which can rebuild to a lower form. No saddle was found on its path, and the barrier is unknown."}, {"member": "SiCl(CH₃)₃", "note": "F* + SiCl(CH₃)₃ → Cl* + SiF(CH₃)₃. Si goes to a terminal F of the same Al atom. In r²SCAN+rVV10 this path's own products lie 0.2 eV above the saddle. It's on the prepared surface, which can rebuild to a lower form. Its own record lists a doubt.", "r²SCAN+rVV10": -0.36, "HSE06-D3(BJ)": -0.36, "rev-vdW-DF2": -0.24, "RPBE": 0.64, "ωB97M-V": -0.39}, {"member": "SiCl₂(CH₃)₂", "note": "F* + SiCl₂(CH₃)₂ → Cl* + SiFCl(CH₃)₂. Si goes to a terminal F of the same Al atom. It's on the prepared surface, which can rebuild to a lower form. Its own record lists a doubt.", "r²SCAN+rVV10": -0.27, "HSE06-D3(BJ)": -0.28, "rev-vdW-DF2": -0.15, "RPBE": 0.76, "ωB97M-V": -0.29}, {"member": "SiCl₃(CH₃)", "note": "F* + SiCl₃(CH₃) → Cl* + SiFCl₂(CH₃). Si goes to a terminal F of the same Al atom. It's on the prepared surface, which can rebuild to a lower form. Its own record lists a doubt.", "r²SCAN+rVV10": 0.05, "HSE06-D3(BJ)": 0.01, "rev-vdW-DF2": 0.15, "RPBE": 1.0, "ωB97M-V": 0.04}, {"member": "SiCl₄", "note": "F* + SiCl₄ → Cl* + SiFCl₃. Si goes to a terminal F of the same Al atom. It's on the prepared surface, which can rebuild to a lower form. Its own record lists a doubt.", "r²SCAN+rVV10": 0.1, "HSE06-D3(BJ)": 0.08, "rev-vdW-DF2": 0.23, "RPBE": 1.15, "ωB97M-V": 0.11}, {"member": "SiHCl(CH₃)₂", "note": "F* + SiHCl(CH₃)₂ → Cl* + SiHF(CH₃)₂. Si goes to a terminal F of the same Al atom. It's on the prepared surface, which can rebuild to a lower form. Its own record lists a doubt.", "r²SCAN+rVV10": -0.26, "HSE06-D3(BJ)": -0.29, "rev-vdW-DF2": -0.17, "RPBE": 0.64, "ωB97M-V": -0.29}, {"member": "SnCl₄", "note": "F* + SnCl₄ → Cl* + SnFCl₃. Sn goes to a terminal F of the same Al atom. The Sn–F bond is already made at the path's start, and its forming may have a barrier. It's on the prepared surface, which can rebuild to a lower form. A path with no barrier was found."}, {"member": "TiCl₄", "note": "F* + TiCl₄ → Cl* + TiFCl₃. Ti goes to a terminal F of the same Al atom. The Ti–F bond is already made at the path's start, and its forming may have a barrier. In r²SCAN+rVV10 this path's own products lie 0.8 eV above the saddle. It's on the prepared surface, which can rebuild to a lower form. Its own record lists a doubt.", "r²SCAN+rVV10": -0.79, "HSE06-D3(BJ)": -0.86, "rev-vdW-DF2": -0.56, "RPBE": 0.31, "ωB97M-V": -0.83}], "agreement": {"margin": 0.03, "all methods but RPBE": {"on_each_member's_sign": {"agree": 10, "disagree": 2, "too_close_to_tell": 1}, "on_each_pair's_order": {"agree": 71, "disagree": 2, "too_close_to_tell": 5}}, "all methods": {"on_each_member's_sign": {"agree": 4, "disagree": 8, "too_close_to_tell": 1}, "on_each_pair's_order": {"agree": 70, "disagree": 2, "too_close_to_tell": 6}}, "HSE06-D3(BJ) against r²SCAN+rVV10": {"on_each_member's_sign": {"agree": 10, "disagree": 1, "too_close_to_tell": 2}, "on_each_pair's_order": {"agree": 73, "disagree": 1, "too_close_to_tell": 4}, "mean_difference": 0.00846, "mean_absolute_difference_as_percent_of_the_mean_size": 5.8, "mean_absolute_difference_in_changes_between_members_as_percent_of_their_mean_size": 8.2}, "rev-vdW-DF2 against r²SCAN+rVV10": {"on_each_member's_sign": {"agree": 11, "disagree": 2}, "on_each_pair's_order": {"agree": 74, "disagree": 0, "too_close_to_tell": 4}, "mean_difference": 0.182, "mean_absolute_difference_as_percent_of_the_mean_size": 30.6, "mean_absolute_difference_in_changes_between_members_as_percent_of_their_mean_size": 12.1}, "ωB97M-V against r²SCAN+rVV10": {"on_each_member's_sign": {"agree": 11, "disagree": 1, "too_close_to_tell": 1}, "on_each_pair's_order": {"agree": 73, "disagree": 2, "too_close_to_tell": 3}, "mean_difference": 0.0131, "mean_absolute_difference_as_percent_of_the_mean_size": 6.6, "mean_absolute_difference_in_changes_between_members_as_percent_of_their_mean_size": 9.4}, "RPBE against r²SCAN+rVV10": {"on_each_member's_sign": {"agree": 5, "disagree": 8}, "on_each_pair's_order": {"agree": 72, "disagree": 1, "too_close_to_tell": 5}, "mean_difference": 1.06, "mean_absolute_difference_as_percent_of_the_mean_size": 177.8, "mean_absolute_difference_in_changes_between_members_as_percent_of_their_mean_size": 15.6}}}, {"quantity": "the adsorption energy, in eV", "methods_and_checks": ["A model of a step in thermal atomic layer etching. Materials and reagents are varied systematically, so this pair needn't be a known or workable etch. A star marks what is bound to the surface. Each gas is the one written molecule, though some would condense or form dimers, as those of Al and Ga do strongly. Plane-wave PAW DFT on slabs in the DFT code, with no zero-point terms. A learned potential proposed the structures, r²SCAN+rVV10 converged them, and any other method is a single point on those. This sort missed our check against the temperatures at which chlorosilanes begin to exchange Cl for F on fluoride powders, which tests only an order. Over 14 cases, the path's highest point over the free reagent in r²SCAN+rVV10 put 16 of 22 like pairs (73%) in the measured order, where the mark was 75% and chance gives 50%. No other reagent or sort of surface was tested. Si(CH₃)₄, which doesn't react, lay above SiCl₄ on 5 of the 5 fluorides that have both values, where the mark was 5 of 6. No single step's measured barrier was found. RPBE has no dispersion term, so can put a state that dispersion binds, as it does a large adsorbed molecule, far too high. The methods' agreement is therefore also counted without it. A search with twice the effort and another seed led DFT to a highest saddle or a product over 0.1 eV lower in 8 of 28 repeated cases (by up to 1.19 eV), and to another sort of outcome in 3. On bare oxides alone, it found a lower one in 4 of 7. "], "members": [{"member": "AlCl(CH₃)₂", "note": "F* + AlCl(CH₃)₂ → Cl* + AlF(CH₃)₂. The gas is bound as an adduct, by its Al to the surface's F. It's on the prepared surface, which can rebuild to a lower form. Its own record lists a doubt.", "r²SCAN+rVV10": -1.77, "HSE06-D3(BJ)": -1.78, "rev-vdW-DF2": -1.55, "RPBE": -0.76, "ωB97M-V": -1.75}, {"member": "AlCl₂(CH₃)", "note": "F* + AlCl₂(CH₃) → Cl* + AlFCl(CH₃). The gas is bound as an adduct, by its Al to the surface's F. It's on the prepared surface, which can rebuild to a lower form. Its own record lists a doubt.", "r²SCAN+rVV10": -1.67, "HSE06-D3(BJ)": -1.69, "rev-vdW-DF2": -1.44, "RPBE": -0.66, "ωB97M-V": -1.65}, {"member": "AlCl₃", "note": "F* + AlCl₃ → Cl* + AlFCl₂. The gas is bound as an adduct, by its Al to the surface's F. It's on the prepared surface, which can rebuild to a lower form. Its own record lists a doubt.", "r²SCAN+rVV10": -1.6, "HSE06-D3(BJ)": -1.63, "rev-vdW-DF2": -1.35, "RPBE": -0.58, "ωB97M-V": -1.56}, {"member": "BCl₃", "note": "F* + BCl₃ → Cl* + BFCl₂. The gas is bound as an adduct, by its B to the surface's F. It's on the prepared surface, which can rebuild to a lower form. Its own record lists a doubt.", "r²SCAN+rVV10": -0.51, "HSE06-D3(BJ)": -0.51, "rev-vdW-DF2": -0.32, "RPBE": 0.49, "ωB97M-V": -0.52}, {"member": "CCl₄", "note": "F* + CCl₄ → Cl* + CFCl₃. It's on the prepared surface, which can rebuild to a lower form. Its own record lists a doubt.", "r²SCAN+rVV10": -0.43, "HSE06-D3(BJ)": -0.4, "rev-vdW-DF2": -0.28, "RPBE": 0.41, "ωB97M-V": -0.42}, {"member": "GaCl₃", "note": "F* + GaCl₃ → Cl* + GaFCl₂. The gas is bound as an adduct, by its Ga to the surface's F. It's on the prepared surface, which can rebuild to a lower form. Its own record lists a doubt.", "r²SCAN+rVV10": -1.16, "HSE06-D3(BJ)": -1.16, "rev-vdW-DF2": -0.9, "RPBE": -0.14, "ωB97M-V": -1.12}, {"member": "GeCl₄", "note": "F* + GeCl₄ → Cl* + GeFCl₃. It's on the prepared surface, which can rebuild to a lower form. Its own record lists a doubt.", "r²SCAN+rVV10": -0.46, "HSE06-D3(BJ)": -0.48, "rev-vdW-DF2": -0.3, "RPBE": 0.55, "ωB97M-V": -0.47}, {"member": "HCl", "note": "F* + HCl → Cl* + HF. It's on the prepared surface, which can rebuild to a lower form. Its own record lists a doubt.", "r²SCAN+rVV10": -0.45, "HSE06-D3(BJ)": -0.39, "rev-vdW-DF2": -0.33, "RPBE": 0.15, "ωB97M-V": -0.37}, {"member": "NbCl₅", "note": "F* + NbCl₅ → Cl* + NbFCl₄. The gas is bound as an adduct, by its Nb to the surface's F. It's on the prepared surface, which can rebuild to a lower form. Its own record lists a doubt.", "r²SCAN+rVV10": -1.36, "HSE06-D3(BJ)": -1.4, "rev-vdW-DF2": -1.08, "RPBE": 0.08, "ωB97M-V": -1.41}, {"member": "SiCl(CH₃)₃", "note": "F* + SiCl(CH₃)₃ → Cl* + SiF(CH₃)₃. It's on the prepared surface, which can rebuild to a lower form. Its own record lists a doubt.", "r²SCAN+rVV10": -0.85, "HSE06-D3(BJ)": -0.86, "rev-vdW-DF2": -0.7, "RPBE": 0.17, "ωB97M-V": -0.86}, {"member": "SiCl₂(CH₃)₂", "note": "F* + SiCl₂(CH₃)₂ → Cl* + SiFCl(CH₃)₂. It's on the prepared surface, which can rebuild to a lower form. Its own record lists a doubt.", "r²SCAN+rVV10": -0.68, "HSE06-D3(BJ)": -0.71, "rev-vdW-DF2": -0.56, "RPBE": 0.22, "ωB97M-V": -0.7}, {"member": "SiCl₃(CH₃)", "note": "F* + SiCl₃(CH₃) → Cl* + SiFCl₂(CH₃). It's on the prepared surface, which can rebuild to a lower form. Its own record lists a doubt.", "r²SCAN+rVV10": -0.54, "HSE06-D3(BJ)": -0.56, "rev-vdW-DF2": -0.39, "RPBE": 0.47, "ωB97M-V": -0.56}, {"member": "SiCl₄", "note": "F* + SiCl₄ → Cl* + SiFCl₃. It's on the prepared surface, which can rebuild to a lower form. Its own record lists a doubt.", "r²SCAN+rVV10": -0.39, "HSE06-D3(BJ)": -0.42, "rev-vdW-DF2": -0.24, "RPBE": 0.46, "ωB97M-V": -0.4}, {"member": "SiHCl(CH₃)₂", "note": "F* + SiHCl(CH₃)₂ → Cl* + SiHF(CH₃)₂. It's on the prepared surface, which can rebuild to a lower form. Its own record lists a doubt.", "r²SCAN+rVV10": -0.75, "HSE06-D3(BJ)": -0.77, "rev-vdW-DF2": -0.63, "RPBE": 0.14, "ωB97M-V": -0.77}, {"member": "SnCl₄", "note": "F* + SnCl₄ → Cl* + SnFCl₃. The gas is bound as an adduct, by its Sn to the surface's F. It's on the prepared surface, which can rebuild to a lower form. Its own record lists a doubt.", "r²SCAN+rVV10": -0.72, "HSE06-D3(BJ)": -0.72, "rev-vdW-DF2": -0.51, "RPBE": 0.33, "ωB97M-V": -0.68}, {"member": "TiCl₄", "note": "F* + TiCl₄ → Cl* + TiFCl₃. The gas is bound as an adduct, by its Ti to the surface's F. A ligand has all but passed to the surface. It's on the prepared surface, which can rebuild to a lower form. Its own record lists a doubt.", "r²SCAN+rVV10": -0.86, "HSE06-D3(BJ)": -0.92, "rev-vdW-DF2": -0.63, "RPBE": 0.26, "ωB97M-V": -0.85}], "agreement": {"margin": 0.03, "all methods but RPBE": {"on_each_member's_sign": {"agree": 16, "disagree": 0}, "on_each_pair's_order": {"agree": 108, "disagree": 3, "too_close_to_tell": 9}}, "all methods": {"on_each_member's_sign": {"agree": 4, "disagree": 12}, "on_each_pair's_order": {"agree": 94, "disagree": 16, "too_close_to_tell": 10}}, "HSE06-D3(BJ) against r²SCAN+rVV10": {"on_each_member's_sign": {"agree": 16, "disagree": 0}, "on_each_pair's_order": {"agree": 110, "disagree": 0, "too_close_to_tell": 10}, "mean_difference": -0.0125, "mean_absolute_difference_as_percent_of_the_mean_size": 2.7, "mean_absolute_difference_in_changes_between_members_as_percent_of_their_mean_size": 5.6}, "rev-vdW-DF2 against r²SCAN+rVV10": {"on_each_member's_sign": {"agree": 16, "disagree": 0}, "on_each_pair's_order": {"agree": 110, "disagree": 1, "too_close_to_tell": 9}, "mean_difference": 0.187, "mean_absolute_difference_as_percent_of_the_mean_size": 21.1, "mean_absolute_difference_in_changes_between_members_as_percent_of_their_mean_size": 11.7}, "ωB97M-V against r²SCAN+rVV10": {"on_each_member's_sign": {"agree": 16, "disagree": 0}, "on_each_pair's_order": {"agree": 111, "disagree": 0, "too_close_to_tell": 9}, "mean_difference": 0.00688, "mean_absolute_difference_as_percent_of_the_mean_size": 2.9, "mean_absolute_difference_in_changes_between_members_as_percent_of_their_mean_size": 6.8}, "RPBE against r²SCAN+rVV10": {"on_each_member's_sign": {"agree": 4, "disagree": 12}, "on_each_pair's_order": {"agree": 97, "disagree": 12, "too_close_to_tell": 11}, "mean_difference": 0.987, "mean_absolute_difference_as_percent_of_the_mean_size": 111.2, "mean_absolute_difference_in_changes_between_members_as_percent_of_their_mean_size": 32.0}}}, {"quantity": "the reaction energy, in eV", "methods_and_checks": ["A model of a step in thermal atomic layer etching. Materials and reagents are varied systematically, so this pair needn't be a known or workable etch. A star marks what is bound to the surface. Each gas is the one written molecule, though some would condense or form dimers, as those of Al and Ga do strongly. Plane-wave PAW DFT on slabs in the DFT code, with no zero-point terms. A learned potential proposed the structures, r²SCAN+rVV10 converged them, and any other method is a single point on those. This sort missed our check against the temperatures at which chlorosilanes begin to exchange Cl for F on fluoride powders, which tests only an order. Over 14 cases, the path's highest point over the free reagent in r²SCAN+rVV10 put 16 of 22 like pairs (73%) in the measured order, where the mark was 75% and chance gives 50%. No other reagent or sort of surface was tested. Si(CH₃)₄, which doesn't react, lay above SiCl₄ on 5 of the 5 fluorides that have both values, where the mark was 5 of 6. No single step's measured barrier was found. RPBE has no dispersion term, so can put a state that dispersion binds, as it does a large adsorbed molecule, far too high. The methods' agreement is therefore also counted without it. A search with twice the effort and another seed led DFT to a highest saddle or a product over 0.1 eV lower in 8 of 28 repeated cases (by up to 1.19 eV), and to another sort of outcome in 3. On bare oxides alone, it found a lower one in 4 of 7. "], "members": [{"member": "AlCl(CH₃)₂", "note": "F* + AlCl(CH₃)₂ → Cl* + AlF(CH₃)₂. It's on the prepared surface, which can rebuild to a lower form. Its own record lists a doubt.", "r²SCAN+rVV10": -0.02, "HSE06-D3(BJ)": -0.06, "rev-vdW-DF2": -0.04, "RPBE": 0.04, "ωB97M-V": -0.04}, {"member": "AlCl₂(CH₃)", "note": "F* + AlCl₂(CH₃) → Cl* + AlFCl(CH₃). It's on the prepared surface, which can rebuild to a lower form. Its own record lists a doubt.", "r²SCAN+rVV10": -0.04, "HSE06-D3(BJ)": -0.09, "rev-vdW-DF2": -0.06, "RPBE": 0.02, "ωB97M-V": -0.07}, {"member": "AlCl₃", "note": "F* + AlCl₃ → Cl* + AlFCl₂. It's on the prepared surface, which can rebuild to a lower form. Its own record lists a doubt.", "r²SCAN+rVV10": -0.03, "HSE06-D3(BJ)": -0.07, "rev-vdW-DF2": -0.04, "RPBE": 0.05, "ωB97M-V": -0.05}, {"member": "BCl₃", "note": "F* + BCl₃ → Cl* + BFCl₂. It's on the prepared surface, which can rebuild to a lower form. Its own record lists a doubt.", "r²SCAN+rVV10": -0.4, "HSE06-D3(BJ)": -0.46, "rev-vdW-DF2": -0.35, "RPBE": -0.29, "ωB97M-V": -0.44}, {"member": "CCl₄", "note": "F* + CCl₄ → Cl* + CFCl₃. It's on the prepared surface, which can rebuild to a lower form. Its own record lists a doubt.", "r²SCAN+rVV10": -0.06, "HSE06-D3(BJ)": -0.1, "rev-vdW-DF2": 0.04, "RPBE": 0.03, "ωB97M-V": -0.04}, {"member": "GaCl₃", "note": "F* + GaCl₃ → Cl* + GaFCl₂. It's on the prepared surface, which can rebuild to a lower form. Its own record lists a doubt.", "r²SCAN+rVV10": 0.55, "HSE06-D3(BJ)": 0.51, "rev-vdW-DF2": 0.55, "RPBE": 0.58, "ωB97M-V": 0.54}, {"member": "GeCl₄", "note": "F* + GeCl₄ → Cl* + GeFCl₃. It's on the prepared surface, which can rebuild to a lower form. Its own record lists a doubt.", "r²SCAN+rVV10": 0.28, "HSE06-D3(BJ)": 0.26, "rev-vdW-DF2": 0.32, "RPBE": 0.35, "ωB97M-V": 0.27}, {"member": "HCl", "note": "F* + HCl → Cl* + HF. It's on the prepared surface, which can rebuild to a lower form. Its own record lists a doubt.", "r²SCAN+rVV10": 0.2, "HSE06-D3(BJ)": 0.08, "rev-vdW-DF2": 0.2, "RPBE": 0.25, "ωB97M-V": 0.17}, {"member": "NbCl₅", "note": "F* + NbCl₅ → Cl* + NbFCl₄. It's on the prepared surface, which can rebuild to a lower form. Its own record lists a doubt.", "r²SCAN+rVV10": -0.04, "HSE06-D3(BJ)": -0.06, "rev-vdW-DF2": -0.01, "RPBE": -0.01, "ωB97M-V": -0.11}, {"member": "SiCl(CH₃)₃", "note": "F* + SiCl(CH₃)₃ → Cl* + SiF(CH₃)₃. It's on the prepared surface, which can rebuild to a lower form. Its own record lists a doubt.", "r²SCAN+rVV10": -0.19, "HSE06-D3(BJ)": -0.22, "rev-vdW-DF2": -0.15, "RPBE": -0.09, "ωB97M-V": -0.21}, {"member": "SiCl₂(CH₃)₂", "note": "F* + SiCl₂(CH₃)₂ → Cl* + SiFCl(CH₃)₂. It's on the prepared surface, which can rebuild to a lower form. Its own record lists a doubt.", "r²SCAN+rVV10": -0.27, "HSE06-D3(BJ)": -0.29, "rev-vdW-DF2": -0.22, "RPBE": -0.16, "ωB97M-V": -0.28}, {"member": "SiCl₃(CH₃)", "note": "F* + SiCl₃(CH₃) → Cl* + SiFCl₂(CH₃). It's on the prepared surface, which can rebuild to a lower form. Its own record lists a doubt.", "r²SCAN+rVV10": -0.32, "HSE06-D3(BJ)": -0.34, "rev-vdW-DF2": -0.26, "RPBE": -0.2, "ωB97M-V": -0.33}, {"member": "SiCl₄", "note": "F* + SiCl₄ → Cl* + SiFCl₃. It's on the prepared surface, which can rebuild to a lower form. Its own record lists a doubt.", "r²SCAN+rVV10": -0.34, "HSE06-D3(BJ)": -0.35, "rev-vdW-DF2": -0.27, "RPBE": -0.21, "ωB97M-V": -0.35}, {"member": "SiHCl(CH₃)₂", "note": "F* + SiHCl(CH₃)₂ → Cl* + SiHF(CH₃)₂. It's on the prepared surface, which can rebuild to a lower form. Its own record lists a doubt.", "r²SCAN+rVV10": -0.19, "HSE06-D3(BJ)": -0.22, "rev-vdW-DF2": -0.16, "RPBE": -0.08, "ωB97M-V": -0.21}, {"member": "SnCl₄", "note": "F* + SnCl₄ → Cl* + SnFCl₃. It's on the prepared surface, which can rebuild to a lower form. Its own record lists a doubt.", "r²SCAN+rVV10": 0.52, "HSE06-D3(BJ)": 0.51, "rev-vdW-DF2": 0.54, "RPBE": 0.55, "ωB97M-V": 0.53}, {"member": "TiCl₄", "note": "F* + TiCl₄ → Cl* + TiFCl₃. It's on the prepared surface, which can rebuild to a lower form. Its own record lists a doubt.", "r²SCAN+rVV10": -0.01, "HSE06-D3(BJ)": -0.06, "rev-vdW-DF2": 0.0, "RPBE": 0.01, "ωB97M-V": -0.07}], "agreement": {"margin": 0.03, "all methods but RPBE": {"on_each_member's_sign": {"agree": 11, "disagree": 1, "too_close_to_tell": 4}, "on_each_pair's_order": {"agree": 102, "disagree": 4, "too_close_to_tell": 14}}, "all methods": {"on_each_member's_sign": {"agree": 10, "disagree": 3, "too_close_to_tell": 3}, "on_each_pair's_order": {"agree": 102, "disagree": 5, "too_close_to_tell": 13}}, "HSE06-D3(BJ) against r²SCAN+rVV10": {"on_each_member's_sign": {"agree": 13, "disagree": 0, "too_close_to_tell": 3}, "on_each_pair's_order": {"agree": 104, "disagree": 0, "too_close_to_tell": 16}, "mean_difference": -0.0375, "mean_absolute_difference_as_percent_of_the_mean_size": 17.3, "mean_absolute_difference_in_changes_between_members_as_percent_of_their_mean_size": 8.3}, "rev-vdW-DF2 against r²SCAN+rVV10": {"on_each_member's_sign": {"agree": 11, "disagree": 1, "too_close_to_tell": 4}, "on_each_pair's_order": {"agree": 102, "disagree": 2, "too_close_to_tell": 16}, "mean_difference": 0.0281, "mean_absolute_difference_as_percent_of_the_mean_size": 15.9, "mean_absolute_difference_in_changes_between_members_as_percent_of_their_mean_size": 12.4}, "ωB97M-V against r²SCAN+rVV10": {"on_each_member's_sign": {"agree": 13, "disagree": 0, "too_close_to_tell": 3}, "on_each_pair's_order": {"agree": 102, "disagree": 0, "too_close_to_tell": 18}, "mean_difference": -0.0206, "mean_absolute_difference_as_percent_of_the_mean_size": 11.3, "mean_absolute_difference_in_changes_between_members_as_percent_of_their_mean_size": 7.8}, "RPBE against r²SCAN+rVV10": {"on_each_member's_sign": {"agree": 10, "disagree": 0, "too_close_to_tell": 6}, "on_each_pair's_order": {"agree": 102, "disagree": 0, "too_close_to_tell": 18}, "mean_difference": 0.075, "mean_absolute_difference_as_percent_of_the_mean_size": 34.7, "mean_absolute_difference_in_changes_between_members_as_percent_of_their_mean_size": 13.4}}}]}